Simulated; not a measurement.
{"formula": "V3Ru3Ir2", "space_group": "Pmmm", "property": "altermagnetism and spin splitting", "method": {"name": "r²SCAN", "program": "dft", "known_error": "Its classing of a given order agreed with a second analysis for all 137 antiferromagnets in our tests, so it is as sure as the calculated order and structure."}, "notes": ["The values leave out spin–orbit coupling."], "caution": "The crystal's structure or ground state is in some doubt; see the notes after the results.", "structure": {"cell": {"a": 3.656, "b": 3.814, "c": 7.817}, "sites": [["V", "1a", 0, 0, 0], ["V", "2r", 0, 0.5, 0.2656], ["Ru", "1c", 0, 0, 0.5], ["Ru", "1f", 0.5, 0.5, 0], ["Ru", "1h", 0.5, 0.5, 0.5], ["Ir", "2s", 0.5, 0, 0.2503]], "relaxed_in": "r²SCAN", "starting_structure": "a calculated one from the Alexandria database"}, "values": {"is_altermagnet": false, "largest_spin_moment_within_a_sphere_μB": 0.58}, "ground_state": {"method": "r²SCAN", "program": "dft", "energy_above_hull_meV_per_atom": 76, "magnetic_order": "antiferromagnetic", "kind_of_order_is_decided_in_this_method": false}, "notes_on_the_results": {"notes": ["In the calculated order, spins are opposed in all of the V1–V1 pairs at 3.66 Å and in all at 3.81 Å. An element's sites are numbered as they come in the structure. The real crystal's pattern can be another.", "It isn't an altermagnet, since a translation takes one spin's atoms to the other's, which makes the two spins' bands the same at every k-point. None of the orders that were searched is one.", "The remaining notes are on the crystal's structure and ground state.", "The magnetic order is undecided, since the lowest states are too close to rank with confidence. DFT often gives a metal weak moments that the real one lacks, so this one's may not be real."]}}